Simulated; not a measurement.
{"reaction": "WCl4(NMe2)2 → WCl3(NMe2)2 + Cl", "what": "Loss of Cl from tetrachlorobis(dimethylamido)tungsten as a radical, in the gas", "ligands": {"NMe2": "dimethylamido"}, "about": "Each species is calculated as one uncharged molecule in vacuum, in its lowest form found, whatever its form in a real solid, liquid or vapour. Molecules are chosen to fill series, and some have never been made.", "series": ["Loss of Cl from WCl4Z2 as a radical, in the gas", "Loss of Cl from WClₙ(NMe2)₆₋ₙ as a radical, in the gas"], "method": {"program": "The DFT code, in Gaussian basis sets, with all electrons and scalar relativity (X2C).", "structures": "Shapes, conformers and spins were searched with the learned potential OrbMol-v2. The lowest few of each spin were then relaxed in PBE0-D3(BJ), which also gave the harmonic vibrations. That used x2c-TZVPPall on C and H, and the energies' basis on other atoms.", "energies": "Single points on those structures, each with a search for lower electronic states, in x2c-TZVPPall (quadruple zeta from K on) with added diffuse functions, and with no counterpoise correction. Open shells are unrestricted, and so is a singlet where that lowers it. Each species has the spin that is lowest in ωB97M-V, which is the main method. ωB97M(2) is a double hybrid. Its second-order term can fail badly for a partly filled d shell, above all in the first row.", "CCSD(T)": "On restricted Hartree–Fock orbitals, in x2c-TZVPPall, plus MP2's change on going to x2c-QZVPPall with added diffuse functions. Hf to Hg instead have cc-pwCVTZ-PP and cc-pwCVQZ-PP, with core potentials. The valence is correlated, with any shells just under it, and the rest is frozen. It isn't extrapolated to a complete basis.", "thermal_terms": "An ideal gas at 1 bar, of rigid rotors with PBE0-D3(BJ)'s unscaled harmonic vibrations. The entropy of modes under about 100 cm⁻¹ is damped by Grimme's formula. Only one conformer counts, so entropies and free energies of floppy molecules are rough. All the methods share these terms, and the spin–orbit shift.", "charges_and_bond_orders": "Intrinsic charges and spin populations come from the DFT code's own form of intrinsic atomic orbitals, and bond orders are Wiberg–Mayer indices in similar orbitals.", "spin_orbit_coupling": "Its shift is that of self-consistent two-component PBE0, in a triple-zeta basis with spin–orbit core potentials on heavy atoms. A light degenerate radical has its first-order lowering instead, and a free F, Cl or Br atom has its hydride's shift plus that lowering (an atom's from the DFT code's built-in PBE atom)."}, "check_against_measurements": "On 30 measured transition metals' bond enthalpies (nearly all to F, Cl or methyl, and none of them to Zr or Hf), ωB97M-V is off by a mean of 18 kJ/mol (4.8%), and passes the marks that were set beforehand. Its changes between like molecules are 23% off, and 47 of the 49 clear ones have the right sign. The other methods' mean errors are PBE0-D3(BJ) 3.7%, r²SCAN-D4 6.2%, ωB97M(2) 5.3%, CCSD(T) 3.8% on 25. CCSD(T)'s leaves out 1 case with a free Cu atom or opposed spins, withheld by a rule made after this check showed that such values can be far off.", "check_of_the_search": "Of 139 random reactions that were searched again, with 2.5 times the effort and other random starts, 0 of 263 species and 2 of 32 saddles came out over 4 kJ/mol lower. The largest fall in a barrier was 41 kJ/mol (13%). The reaction enthalpies moved by a mean of 0.1 kJ/mol (0.04%). That leaves out 1 whose repeat hadn't ended.", "doubts": ["Some of these results are doubtful; see the notes after them."], "products_less_reactants": {"enthalpy_at_298_K_kJ_per_mol": {"ωB97M-V": 225.8, "PBE0-D3(BJ)": 246.7, "r²SCAN-D4": 275.1, "ωB97M(2)": 255.7, "CCSD(T)": 254.4}, "agreement": "The 5 values agree on its sign. They span 49 kJ/mol, or 22% of ωB97M-V's.", "its_parts_kJ_per_mol": {"ωB97M-V electronic energy": 232.7, "spin–orbit shift": -5.1, "PBE0-D3(BJ) zero-point energy": -3.0, "heating to 298 K": 1.2}, "PBE0-D3(BJ)_entropy_at_298_K_J_per_mol_K": 143, "ωB97M-V_Gibbs_energy_at_1_bar_kJ_per_mol": {"298 K": 183, "500 K": 153, "700 K": 123}, "D3(BJ)_dispersion's_part_of_PBE0's_value_kJ_per_mol": 13.5}, "the_broken_bond_in_PBE0-D3(BJ)": {"ligand": "Cl", "distances_Å": {"W–Cl": 2.335}, "bond_order": 0.78, "relaxed_force_constant_N_per_m": 172, "ligand's_intrinsic_charge_e": -0.36, "ligand's_Bader_charge_e": -0.55, "electronic_energy_to_part_the_unrelaxed_fragments_kJ_per_mol": 371, "their_relaxation_afterwards_kJ_per_mol": {"the rest": -117, "the ligand": 0}}, "repeat_with_ωB97M-V's_structures": {"reaction": {"enthalpy_at_298_K_kJ_per_mol": {"ωB97M-V": 227.3, "PBE0-D3(BJ)": 245.1, "r²SCAN-D4": 273.8, "ωB97M(2)": 255.9}, "change_from_the_first_kJ_per_mol": {"ωB97M-V electronic energy": 1.0, "zero-point energy": 0.3}}}, "ceilings_on_the_rate": {"method": "A rough ceiling, as no path was searched: the equilibrium constant, times the rate at which the two products would rejoin if every collision of hard spheres 5 Å across did so, and at most kT/h. A barrier to rejoining, a change of spin or the need to line up makes the real rate lower, perhaps by powers of ten. It's the forward rate alone, in the high-pressure limit, so a small molecule at a reactor's pressure can be far slower, and a surface far faster. The rates aren't checked against measurements, and an error of 10 kJ/mol changes one 8-fold at 300 °C. The methods share their entropies, whose error can be tenfold too, and isn't in the spread.", "200 °C": {"log10_of_the_rate_per_s": {"ωB97M-V": -7.5, "PBE0-D3(BJ)": -9.8, "r²SCAN-D4": -12.9, "ωB97M(2)": -10.8, "CCSD(T)": -10.7}, "spread_across_methods_in_powers_of_ten": 5.4, "in_ωB97M-V": {"set_by": "the products' parting", "ΔH_kJ_per_mol": 226, "log10_of_the_prefactor_of_exp(−ΔH/RT)_per_s": 17.4}}, "300 °C": {"log10_of_the_rate_per_s": {"ωB97M-V": -3.1, "PBE0-D3(BJ)": -5.1, "r²SCAN-D4": -7.6, "ωB97M(2)": -5.9, "CCSD(T)": -5.7}, "spread_across_methods_in_powers_of_ten": 4.5, "in_ωB97M-V": {"set_by": "the products' parting", "ΔH_kJ_per_mol": 226, "log10_of_the_prefactor_of_exp(−ΔH/RT)_per_s": 17.4}}, "400 °C": {"log10_of_the_rate_per_s": {"ωB97M-V": -0.1, "PBE0-D3(BJ)": -1.7, "r²SCAN-D4": -3.9, "ωB97M(2)": -2.4, "CCSD(T)": -2.3}, "spread_across_methods_in_powers_of_ten": 3.8, "in_ωB97M-V": {"set_by": "the products' parting", "ΔH_kJ_per_mol": 225, "log10_of_the_prefactor_of_exp(−ΔH/RT)_per_s": 17.4}}}, "species": [{"species": "WCl4(NMe2)2", "name": "tetrachlorobis(dimethylamido)tungsten", "formula": "C4H12Cl4N2W", "spin": "singlet", "starts_relaxed": {"by the learned potential": 32, "by DFT, until clearly higher": 2}, "in_PBE0-D3(BJ)": {"bonds_to_the_centre": [{"ligand": "Cl", "count": 4, "distances_Å": {"W–Cl": 2.333}, "bond_order": 0.79, "relaxed_force_constant_N_per_m": 173, "ligand's_intrinsic_charge_e": -0.35}, {"ligand": "NMe2", "count": 2, "distances_Å": {"W–N": 1.97}, "bond_order": 1.12, "relaxed_force_constant_N_per_m": 375, "ligand's_intrinsic_charge_e": 0.01}], "angles_degrees": {"Cl–W–Cl": [90, 179], "Cl–W–N": [89, 90, 91], "N–W–N": [179]}, "centre's_charge_e": {"intrinsic": 1.4, "Bader": 2.58}, "dipole_moment_D": 0.04, "highest_filled_level_eV": -7.29, "orbital_gap_eV": 3.52, "zero_point_energy_kJ_per_mol": 446.7, "entropy_at_298_K_J_per_mol_K": 556, "strongest_harmonic_infrared_bands_[cm⁻¹,km/mol]": [[333, 286], [971, 104], [1068, 49], [1491, 51], [3024, 88]], "atoms_Å": "W 0.000 0.000 0.000; Cl -1.403 -1.212 -1.417; Cl 1.233 0.727 -1.841; Cl 1.435 1.164 1.426; Cl -1.270 -0.684 1.837; C -2.606 1.560 -0.035; N -1.162 1.582 -0.166; C -0.690 2.932 -0.405; H -3.056 2.304 -0.696; H -2.878 1.799 1.000; H -3.004 0.576 -0.271; H -1.192 3.627 0.274; H -0.930 3.221 -1.435; H 0.384 3.006 -0.265; C 1.518 -2.460 -0.926; N 1.145 -1.594 0.176; C 1.702 -2.080 1.423; H 1.483 -1.925 -1.872; H 2.523 -2.857 -0.768; H 0.813 -3.298 -0.981; H 2.775 -1.859 1.448; H 1.230 -1.605 2.278; H 1.571 -3.164 1.492"}}, {"species": "WCl3(NMe2)2", "name": "trichlorobis(dimethylamido)tungsten", "formula": "C4H12Cl3N2W", "spin": "doublet", "⟨S²⟩_in_ωB97M-V": 0.764, "starts_relaxed": {"by the learned potential": 32, "by DFT, until clearly higher": 2}, "in_PBE0-D3(BJ)": {"bonds_to_the_centre": [{"ligand": "Cl", "count": 1, "distances_Å": {"W–Cl": 2.374}, "bond_order": 0.69, "relaxed_force_constant_N_per_m": 169, "ligand's_intrinsic_charge_e": -0.47}, {"ligand": "Cl", "count": 2, "distances_Å": {"W–Cl": 2.313}, "bond_order": 0.8, "relaxed_force_constant_N_per_m": 193, "ligand's_intrinsic_charge_e": -0.38}, {"ligand": "NMe2", "count": 1, "distances_Å": {"W–N": 1.94}, "bond_order": 1.08, "relaxed_force_constant_N_per_m": 369, "ligand's_intrinsic_charge_e": -0.09}, {"ligand": "NMe2", "count": 1, "distances_Å": {"W–N": 1.885}, "bond_order": 1.24, "relaxed_force_constant_N_per_m": 435, "ligand's_intrinsic_charge_e": -0.02}], "angles_degrees": {"Cl–W–Cl": [85, 86, 143], "Cl–W–N": [88, 92, 99, 106, 111, 167], "N–W–N": [95]}, "centre's_charge_e": {"intrinsic": 1.33, "Bader": 2.33}, "centre's_intrinsic_spin_population": 0.99, "dipole_moment_D": 6.39, "highest_filled_level_eV": -5.95, "orbital_gap_eV": 3.36, "zero_point_energy_kJ_per_mol": 443.7, "entropy_at_298_K_J_per_mol_K": 534, "strongest_harmonic_infrared_bands_[cm⁻¹,km/mol]": [[375, 85], [990, 104], [1004, 80], [3015, 102], [3029, 90]], "atoms_Å": "W 0.000 0.000 0.000; Cl -0.988 2.150 -0.191; Cl 1.725 0.883 -1.263; Cl -2.145 -0.828 -0.151; C 0.292 -2.734 -1.245; N 0.778 -1.752 -0.297; C 2.136 -2.059 0.102; H -0.744 -2.539 -1.510; H 0.903 -2.716 -2.155; H 0.363 -3.740 -0.816; H 2.472 -1.393 0.894; H 2.207 -3.096 0.447; H 2.815 -1.933 -0.750; C 0.410 -1.090 2.735; N 0.424 0.050 1.836; C 0.693 1.295 2.542; H -0.374 -0.949 3.485; H 1.369 -1.175 3.256; H 0.208 -2.008 2.190; H -0.099 1.490 3.272; H 0.746 2.128 1.849; H 1.645 1.205 3.075"}}, {"species": "Cl", "name": "chlorine atom", "formula": "Cl", "smiles": "[Cl]", "spin": "doublet", "⟨S²⟩_in_ωB97M-V": 0.752}], "notes_on_the_results": {"doubts": ["ωB97M-V's reaction energy is 29 kJ/mol below CCSD(T)'s 261 (both electronic), so the main value is unsure."]}, "run_times": ["search over shapes, conformers and spins, with the learned potential OrbMol-v2, 2 runs (22 to 23 atoms): 180 to 258 s each on 4 vCPUs (AMD EPYC).", "PBE0-D3(BJ) relaxations and vibrations, in the DFT code, 2 runs (22 to 23 atoms): 1,212 to 1,514 s each on 16 vCPUs (AMD EPYC).", "single points in four functionals, with PBE0's charges and bond orders, in the DFT code, 4 runs (22 to 23 atoms): 285 to 790 s each on 16 vCPUs (AMD EPYC, Intel Xeon).", "PBE0-D3(BJ) relaxations and vibrations, in the DFT code (1 atoms): 5 s on 4 vCPUs (Intel Xeon).", "single points in four functionals, with PBE0's charges and bond orders, in the DFT code (1 atoms): 7 s on 4 vCPUs (Intel Xeon).", "PBE0 single points without and with spin–orbit coupling, in the DFT code, 2 runs (22 to 23 atoms): 60 to 254 s each on 8 vCPUs (AMD EPYC).", "CCSD(T) in a triple-zeta basis, and MP2 in a quadruple-zeta one, in the DFT code (23 atoms): 83 s on one H100.", "CCSD(T) in a triple-zeta basis, and MP2 in a quadruple-zeta one, in the DFT code (22 atoms): 149 s on one H200.", "PBE0 single points without and with spin–orbit coupling, in the DFT code (2 atoms): 3 s on 4 vCPUs (AMD EPYC).", "CCSD(T) in a triple-zeta basis, and MP2 in a quadruple-zeta one, in the DFT code (1 atoms): 4 s on 4 vCPUs (AMD EPYC).", "PBE0-D3(BJ) single points of the two unrelaxed fragments, in the DFT code (22 atoms): 63 s on 8 vCPUs (AMD EPYC).", "ωB97M-V relaxation and vibrations, in the DFT code, 2 runs (22 to 23 atoms): 936 to 1,263 s each on 16 vCPUs (AMD EPYC, Intel Xeon)."]}